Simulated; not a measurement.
{"subject": "Diffusion of P in place of Co, with one Co vacancy, along the coincidence interface of Si-terminated CoSi2(111) with Si-terminated 3C-SiC(111)", "series": ["Vacancies, alone or with a guest, diffusing along the coincidence interface of Si-terminated CoSi2(111) with Si-terminated 3C-SiC(111), in which the moving element changes", "Diffusion of P in place of Co, with one Co vacancy, along interfaces of CoSi2 (fluorite), in which the liner or cap changes"], "method": "Plane-wave PAW r²SCAN, at a cutoff of 510 eV, with no spin–orbit coupling, zero-point energy, tunnelling or entropy. The periodic cell has 212 sites and one defect, 11.3 Å from its images. Its size is fixed, as are the atoms at its second interface, 12.5 Å away through the CoSi2 and 10.1 Å on the other side. The perfect crystal's cell has 96 sites, and meshes that are about as dense. The perfect crystal's lowest form was also relaxed in r²SCAN in a cell of 324 sites. That changes its lowest energy by -0.11 eV in r²SCAN, and the segregation energies count from there. PBEsol and RPBE take r²SCAN's change. The perfect crystal's barriers are still the smaller cell's. A learned potential proposed the defect's forms and the hops between them, some of several atoms at once, from 4.5 Å into the CoSi2, where heights are negative, to 1.0 Å beyond the interface. The guest wasn't tried on the sites of the SiC or inside that, where it may lie lower. An optimiser of ours then relaxed on r²SCAN's forces the forms that might be lowest, and the forms and saddles of the lowest routes, aiming at 0.03 eV/Å, on 4 k-points and with a Gaussian smearing of 0.25 eV. Those runs had no spin. It passed by those of the host's hops that the potential, corrected by the case's DFT results, put about 0.3 eV or more under their route's top. For some lesser hop it found only a path that stays under the route's top, and no saddle. Hops in which atoms pass from site to site in a ring round the cell, or that take an antisite about half its width from the rest of the defect, were left out. Each relaxed hop was traced from end to end, in steps that move no atom by more than about 1 Å, so a short one may have no points but its ends and its top. No frequencies were calculated. Each energy is a single point on 25 k-points, with a search for lower electronic states, extrapolated from a smearing of 0.15 eV. There the program solves a few k-points and interpolates to the rest, and the search's trials take a coarser mesh. The other methods are such single points on r²SCAN's deciding structures, on 25 k-points, scaled to their own volume of CoSi2: PBEsol (390 eV, lengths × 0.9993) and RPBE (390 eV, lengths × 1.0144). Lengths, charges and moments are r²SCAN's. A route is a chain of hops that carries P on without end, at least partly along the named direction, and its migration barrier is its highest point over that defect's lowest form. A guest and its vacancy or extra atom travel together, within about half the cell's width, so routes on which they part are left out. Of the host's atoms only Co was sent from site to site, so forms and routes with antisites weren't sought, though any that turned up count. They could raise or lower the barrier. Each migration barrier counts from the lowest state in its own cell, so where the interface binds the mover it can have a higher one than the crystal and still carry more.", "known_errors": "In random cases without a gap, a second search, twice as hard and on another potential, changed the easiest direction's value by 0.03 eV on average (2% of the mean value), and by over 0.1 eV in 4 of 32, and the other direction's by 0.02 eV on average (1% of the mean value), and by over 0.1 eV in 3 of 32. In tests, mostly of metals' grain boundaries, a new search in a cell of about twice the area changed the easiest direction's value by 0.15 eV on average (8% of the mean value), and by over 0.1 eV in 7 of 12, and the other direction's by 0.13 eV on average (6% of the mean value), and by over 0.1 eV in 3 of 11. One ordered boundary or interface at 0 K isn't a real one, which is more disordered and has many routes. ", "lab_check": "This sort missed its lab check, of activation energies along wires' interfaces. Differences between liners or caps were off by 0.39 eV, or 128% of their measured size. Real liners and caps are often amorphous, and ours are crystals.", "clean_interface": {"method": "r²SCAN", "surface_cells_of_wire_and_partner": [9, 13], "angle_between_their_shortest_lattice_vectors_deg": 13.9, "wire_strain_percent": 0, "partner_principal_strains_percent": [1.5, 1.5], "wire_thickness_A": 12.5, "partner_thickness_A": 10.2, "wire_atoms_in_a_full_layer": 27, "wire_atoms_added_at_the_interface": 0, "wires_outer_layers": [{"atoms": 27, "spacing_from_the_partners_first_layer_A": 2.81}], "pairs_across_the_interface": {"Co-C": {"shortest_A": 3.48}, "Co-Si": {"shortest_A": 2.53, "within_2.84_A": {"pairs_per_nm2": 5.4, "mean_A": 2.58}}, "Si-C": {"shortest_A": 2.94}, "Si-Si": {"shortest_A": 2.36, "within_2.66_A": {"pairs_per_nm2": 8.2, "mean_A": 2.46}}}, "a_layer_of_the_wire": "It has 3 planes, over which its values are means. The outermost plane is 2.18 Å from the partner's first layer.", "work_of_separation_J_m2": 2.98, "work_of_parting_one_layer_within_the_wire_J_m2": 3.09, "found_by": "learned potentials' searches over translations and the number of the wire's formula units, with the lowest forms relaxed in r²SCAN. The orientation and termination were chosen, and the interface was kept sharp."}, "doubts": ["Some of these results are doubtful; see the notes after them."], "in_the_perfect_crystal": [{"defect": "P in place of Co, with one Co vacancy", "searched": {"PET-MAD": {"starts": 108, "forms": 52, "paths": 378}, "r²SCAN": {"forms": 6, "paths": 4}}, "forms": [{"form": "A", "P": {"neighbours_A": {"Si": [2.45, 2.45, 2.45, 2.45, 2.45, 2.45, 2.45, 2.45]}, "next_atom_beyond_those_A": 3.73, "Voronoi_volume_A3": 12.8, "from_the_nearest_Co_site_A": 0.0, "Bader_charge_e": -1.7}, "emptiest_Co_site_before_it_was_emptied": {"neighbours_A": {"Si": [2.3, 2.3, 2.3, 2.3, 2.3, 2.3, 2.3, 2.3]}, "next_atom_beyond_those_A": 3.76, "Voronoi_volume_A3": 10.6}, "nearest_atom_to_that_site_now_A": 2.24, "P_to_that_A": 5.32, "over_the_lowest_form_eV": {"r²SCAN": 0.0}}, {"form": "B", "P": {"neighbours_A": {"Si": [2.43, 2.43, 2.46, 2.46, 2.46, 2.46, 2.47, 2.48]}, "next_atom_beyond_those_A": 3.72, "Voronoi_volume_A3": 12.8, "from_the_nearest_Co_site_A": 0.02, "Bader_charge_e": -1.69}, "emptiest_Co_site_before_it_was_emptied": {"neighbours_A": {"Si": [2.3, 2.3, 2.3, 2.3, 2.3, 2.3, 2.3, 2.3]}, "next_atom_beyond_those_A": 3.76, "Voronoi_volume_A3": 10.6}, "nearest_atom_to_that_site_now_A": 2.24, "P_to_that_A": 6.5, "over_the_lowest_form_eV": {"r²SCAN": 0.04}}, {"form": "C", "P": {"neighbours_A": {"Si": [2.4, 2.41, 2.43, 2.44, 2.44, 2.44, 2.52, 2.53]}, "next_atom_beyond_those_A": 3.68, "Voronoi_volume_A3": 12.7, "from_the_nearest_Co_site_A": 0.11, "Bader_charge_e": -1.67}, "emptiest_Co_site_before_it_was_emptied": {"neighbours_A": {"Si": [2.3, 2.3, 2.3, 2.3, 2.3, 2.3, 2.3, 2.3]}, "next_atom_beyond_those_A": 3.76, "Voronoi_volume_A3": 10.6}, "nearest_atom_to_that_site_now_A": 2.08, "P_to_that_A": 3.87, "over_the_lowest_form_eV": {"r²SCAN": 0.08}}, {"form": "D", "P": {"neighbours_A": {"Co": [2.23, 2.23], "Si": [2.49, 2.5, 2.51, 2.51]}, "next_atom_beyond_those_A": 2.84, "Voronoi_volume_A3": 14.9, "from_the_nearest_Co_site_A": 2.0, "Bader_charge_e": -0.68}, "antisites": ["P on Si, 2.3 Å from the empty site", "Si on Co, 3.8 Å from the empty site"], "element_of_the_empty_site": "Co", "emptiest_Co_site_before_it_was_emptied": {"neighbours_A": {"Si": [2.3, 2.3, 2.3, 2.3, 2.3, 2.3, 2.3, 2.3]}, "next_atom_beyond_those_A": 3.76, "Voronoi_volume_A3": 10.6}, "nearest_atom_to_that_site_now_A": 0.05, "P_to_that_A": 2.48, "host_atoms_well_off_their_sites": 1, "over_the_lowest_form_eV": {"r²SCAN": 0.55}}, {"form": "E", "P": {"neighbours_A": {"Co": [2.19], "Si": [2.36, 2.39, 2.4, 2.42, 2.43, 2.45, 2.55]}, "next_atom_beyond_those_A": 3.64, "Voronoi_volume_A3": 12.0, "from_the_nearest_Co_site_A": 0.07, "Bader_charge_e": -1.56}, "antisites": ["Co on Si, 2.3 Å from the empty site", "Si on Co, 3.8 Å from the empty site"], "element_of_the_empty_site": "Co", "emptiest_Co_site_before_it_was_emptied": {"neighbours_A": {"Si": [2.3, 2.3, 2.3, 2.3, 2.3, 2.3, 2.3, 2.3]}, "next_atom_beyond_those_A": 3.76, "Voronoi_volume_A3": 10.6}, "nearest_atom_to_that_site_now_A": 0.1, "P_to_that_A": 3.73, "host_atoms_well_off_their_sites": 2, "over_the_lowest_form_eV": {"r²SCAN": 1.84}}], "main_hops": [{"hop": 1, "between_forms": ["E", "E"], "atoms_that_move_A": [["Si", 1.83], ["Si", 1.83]], "Si_at_the_top": {"neighbours_A": {"Co": [2.21], "Si": [2.33, 2.33, 2.51, 2.53, 2.62, 2.75]}, "next_atom_beyond_those_A": 3.04, "Voronoi_volume_A3": 14.2, "Bader_charge_e": -0.11}, "top_over_its_two_ends_eV": {"r²SCAN": [0.37, 0.37]}, "top_over_the_lowest_form_eV": {"r²SCAN": 2.22}}, {"hop": 2, "between_forms": ["D", "E"], "atoms_that_move_A": [["Co", 2.07], ["P", 1.94]], "P_at_the_top": {"neighbours_A": {"Co": [2.33], "Si": [2.35, 2.35, 2.37, 2.5, 2.53, 2.59, 2.7]}, "next_atom_beyond_those_A": 3.35, "Voronoi_volume_A3": 13.0, "Bader_charge_e": -1.46}, "top_over_its_two_ends_eV": {"r²SCAN": [1.73, 0.44]}, "top_over_the_lowest_form_eV": {"r²SCAN": 2.28}}], "lowest_route_in_any_direction": {"hops_in_a_repeat": 14, "repeat_A": 3.76, "highest_hop": 2, "migration_barrier_eV": {"r²SCAN": 2.28, "PBEsol": 2.21, "RPBE": 1.94}}}], "at_the_interface": [{"defect": "P in place of Co, with one Co vacancy", "searched": {"PET-MAD": {"starts": 366, "forms": 305, "paths": 294}, "r²SCAN": {"forms": 42, "paths": 22, "further_tops_looked_at": 11}}, "forms": [{"form": "A", "P": {"height_A": -1.14, "neighbours_A": {"Co": [2.2, 2.24], "Si": [2.31, 2.47, 2.5, 2.8]}, "next_atom_beyond_those_A": 3.25, "Voronoi_volume_A3": 16.1, "from_the_nearest_Co_site_A": 2.21}, "antisites": ["P on Si, 2.3 Å from the empty site"], "atoms_between_sites": ["Si"], "element_of_the_empty_site": "Co", "emptiest_Co_site_before_it_was_emptied": {"height_A": -1.85, "neighbours_A": {"Si": [2.22, 2.24, 2.27, 2.27, 2.27, 2.29, 2.29]}, "next_atom_beyond_those_A": 3.37, "Voronoi_volume_A3": 11.5}, "nearest_atom_to_that_site_now_A": 1.9, "P_to_that_A": 4.35, "host_atoms_well_off_their_sites": 1, "over_the_lowest_form_eV": {"r²SCAN": 0.0}}, {"form": "B", "P": {"height_A": -1.08, "neighbours_A": {"Si": [2.23, 2.3], "Co": [2.23, 2.28]}, "next_atom_beyond_those_A": 2.72, "Voronoi_volume_A3": 16.1, "from_the_nearest_Co_site_A": 2.1, "Bader_charge_e": -1.2}, "antisites": ["P on Si, 2.2 Å from the empty site"], "atoms_between_sites": ["Si", "Si"], "element_of_the_empty_site": "Co", "emptiest_Co_site_before_it_was_emptied": {"height_A": -1.85, "neighbours_A": {"Si": [2.22, 2.24, 2.27, 2.27, 2.27, 2.29, 2.29]}, "next_atom_beyond_those_A": 3.37, "Voronoi_volume_A3": 11.5}, "nearest_atom_to_that_site_now_A": 0.93, "P_to_that_A": 5.48, "host_atoms_well_off_their_sites": 1, "over_the_lowest_form_eV": {"r²SCAN": 0.1}}, {"form": "C", "P": {"height_A": -0.81, "neighbours_A": {"Si": [2.15, 2.16, 2.25], "Co": [2.47]}, "next_atom_beyond_those_A": 2.7, "Voronoi_volume_A3": 14.7, "from_the_nearest_Co_site_A": 1.62}, "emptiest_Co_site_before_it_was_emptied": {"height_A": -1.85, "neighbours_A": {"Si": [2.22, 2.24, 2.27, 2.27, 2.27, 2.29, 2.29]}, "next_atom_beyond_those_A": 3.37, "Voronoi_volume_A3": 11.5}, "nearest_atom_to_that_site_now_A": 1.89, "P_to_that_A": 4.48, "over_the_lowest_form_eV": {"r²SCAN": 0.94}}, {"form": "D", "P": {"height_A": -1.03, "neighbours_A": {"Si": [2.26, 2.3, 2.3, 2.63], "Co": [2.56]}, "next_atom_beyond_those_A": 3.08, "Voronoi_volume_A3": 16.3, "from_the_nearest_Co_site_A": 1.78}, "antisites": ["P on Si, 2.2 Å from the empty site"], "atoms_between_sites": ["Si"], "element_of_the_empty_site": "Co", "emptiest_Co_site_before_it_was_emptied": {"height_A": -1.43, "neighbours_A": {"Si": [2.19, 2.25, 2.27, 2.32, 2.37, 2.46, 2.46, 2.64]}, "next_atom_beyond_those_A": 3.51, "Voronoi_volume_A3": 11.7}, "nearest_atom_to_that_site_now_A": 1.12, "P_to_that_A": 2.65, "host_atoms_well_off_their_sites": 1, "over_the_lowest_form_eV": {"r²SCAN": 1.19}}, {"form": "E", "P": {"height_A": -1.07, "neighbours_A": {"Si": [2.26, 2.3, 2.56, 2.57], "Co": [2.63]}, "next_atom_beyond_those_A": 3.15, "Voronoi_volume_A3": 17.1, "from_the_nearest_Co_site_A": 1.65, "moment_muB": -0.0}, "emptiest_Co_site_before_it_was_emptied": {"height_A": -1.43, "neighbours_A": {"Si": [2.19, 2.25, 2.27, 2.32, 2.37, 2.46, 2.46, 2.64]}, "next_atom_beyond_those_A": 3.51, "Voronoi_volume_A3": 11.7}, "nearest_atom_to_that_site_now_A": 1.39, "P_to_that_A": 2.79, "host_atoms_well_off_their_sites": 2, "over_the_lowest_form_eV": {"r²SCAN": 1.99}}, {"form": "F", "P": {"height_A": -0.92, "neighbours_A": {"Co": [2.18], "Si": [2.21, 2.25, 2.27]}, "next_atom_beyond_those_A": 2.66, "Voronoi_volume_A3": 15.4, "from_the_nearest_Co_site_A": 1.69}, "emptiest_Co_site_before_it_was_emptied": {"height_A": -1.85, "neighbours_A": {"Si": [2.22, 2.24, 2.27, 2.27, 2.27, 2.29, 2.29]}, "next_atom_beyond_those_A": 3.37, "Voronoi_volume_A3": 11.5}, "nearest_atom_to_that_site_now_A": 1.58, "P_to_that_A": 4.98, "host_atoms_well_off_their_sites": 1, "over_the_lowest_form_eV": {"r²SCAN": 2.77}}], "main_hops": [{"hop": 1, "between_forms": ["F", "C"], "atoms_that_move_A": [["Co", 2.13], ["Si", 1.12], ["P", 1.1]], "P_at_the_top": {"height_A": -0.8, "neighbours_A": {"Co": [2.05, 2.37], "Si": [2.15, 2.2, 2.23]}, "next_atom_beyond_those_A": 2.87, "Voronoi_volume_A3": 14.2}, "top_over_its_two_ends_eV": {"r²SCAN": [0.24, 2.08]}, "top_over_the_lowest_form_eV": {"r²SCAN": 3.02}}, {"hop": 2, "between_forms": ["E", "D"], "atoms_that_move_A": [["Co", 2.48]], "Co_at_the_top": {"height_A": -2.6, "neighbours_A": {"Si": [2.12, 2.13, 2.17, 2.19, 2.25]}, "next_atom_beyond_those_A": 2.77, "Voronoi_volume_A3": 12.0}, "top_over_its_two_ends_eV": {"r²SCAN": [1.07, 1.87]}, "top_over_the_lowest_form_eV": {"r²SCAN": 3.06}}], "lowest_route_along_[-101]": {"highest_hop": 2, "migration_barrier_eV": {"r²SCAN": 3.06, "PBEsol": 2.92, "RPBE": 2.64}}, "lowest_route_along_[1-21]": {"highest_hop": 2, "migration_barrier_eV": {"r²SCAN": 3.06, "PBEsol": 2.92, "RPBE": 2.64}}}], "result": {"in the perfect crystal": {"migration_barrier_eV": {"r²SCAN": 2.28, "PBEsol": 2.21, "RPBE": 1.94}}, "along [-101]": {"migration_barrier_eV": {"r²SCAN": 3.06, "PBEsol": 2.92, "RPBE": 2.64}}, "along [1-21]": {"migration_barrier_eV": {"r²SCAN": 3.06, "PBEsol": 2.92, "RPBE": 2.64}}, "segregation_energy_eV_negative_if_bound": {"r²SCAN": -1.91, "PBEsol": -1.56, "RPBE": -1.7}, "easiest_top_over_the_lowest_state_in_the_perfect_crystal_eV": {"r²SCAN": 1.16, "PBEsol": 1.36, "RPBE": 0.94}, "easiest_direction_less_the_perfect_crystal_eV": {"r²SCAN": 0.78, "PBEsol": 0.72, "RPBE": 0.7}, "agreement": "The methods agree on the sign. In r²SCAN, PBEsol and RPBE the migration barrier is higher along the interface. They span 0.08 eV, or 10% of the largest.", "with_the_segregation_energy_counted": {"about": "That difference plus the segregation energy is the change in the activation energy of the flux that this defect carries, while it's dilute and in equilibrium with the perfect crystal. A strongly bound one soon fills its sites, and then gains less. Another defect may carry more.", "easiest_direction_less_the_perfect_crystal_eV": {"r²SCAN": -1.13, "PBEsol": -0.84, "RPBE": -1.0}, "agreement": "The methods agree on the sign. In r²SCAN, PBEsol and RPBE that flux has a lower activation energy along the interface. They span 0.29 eV, or 26% of the largest."}, "log10_rates": {"about": "The common logarithm of (kT/h) exp(−E/kT), per second, with that migration barrier as E. The prefactor is assumed, and entropies and correlation are left out, so it may be off by a few powers of ten. It's for a defect that is already there.", "at_100_C": {"easiest direction": {"r²SCAN": -28.4, "PBEsol": -26.5, "RPBE": -22.8, "spread": 5.6}, "perfect crystal": {"r²SCAN": -17.9, "PBEsol": -17.0, "RPBE": -13.3, "spread": 4.6}}, "at_400_C": {"easiest direction": {"r²SCAN": -9.8, "PBEsol": -8.7, "RPBE": -6.6, "spread": 3.2}, "perfect crystal": {"r²SCAN": -3.9, "PBEsol": -3.4, "RPBE": -1.4, "spread": 2.5}}}}, "structures": {"of": "P in place of Co, with one Co vacancy, at the interface, relaxed in r²SCAN", "cell_A": [[11.2757, 0.0, 0.0], [-5.6379, 9.765, 0.0], [0.0, 0.0, 22.6216]], "interface_at_z_A": 11.31, "symbols": "Si Si Si Si Si Si Si Si Si Si Si Si Si Si Si Si Si Si Si Si Si Si Si Si Si Si Si Si Si Si Si C C C C C C C C C C C C C Co Co Co Co Co Co Co Co Co Si Si Si Si Si Si Si Si Si Si Si Si Si Si Si Si Si Si Si Si Si Si Si Si Si Si Si Si Si Si Si Si Si Si Si Si Si Si Si Si Si Si Si Si Si Si Si Si Si Si Si Si Si Si Si Si Si Si Si Si Si Si Si Si Si Si Si C C C C C C C C C C C C C Si Si Si Si Si Si Si Si Si Si Si Si Si C C C C C C C C C C C C C Si Si Si Si Si Si Si Si Si Si Si Si Si C C C C C C C C C C C C C Co Co Co Co Co Co Co Co Co Co Co Co Co Co Co Co Co Co Co Co Co Co Co Co Co P", "lowest_form_A": [[0.0, 0.0, 22.28], [-1.45, 3.33, 22.35], [-3.43, 6.1, 22.3], [-2.02, 9.36, 22.35], [2.08, 3.74, 22.3], [0.0, 6.51, 22.53], [1.36, 9.69, 22.3], [5.64, 3.26, 22.18], [3.49, 6.84, 22.35], [9.61, 1.35, 1.14], [7.44, 4.28, 1.16], [5.31, 7.64, 1.14], [2.0, 0.78, 1.14], [0.26, 4.25, 1.18], [-2.08, 7.42, 1.18], [5.62, 1.18, 1.16], [3.86, 4.31, 1.16], [1.83, 7.86, 1.18], [9.04, 2.17, 20.0], [0.0, 0.0, 19.83], [0.77, 2.98, 19.95], [-3.44, 7.62, 19.95], [3.0, 0.85, 20.0], [3.9, 3.78, 19.94], [-1.33, 5.28, 19.96], [-0.4, 8.28, 19.96], [6.06, 1.49, 19.94], [6.96, 4.5, 19.94], [1.74, 5.97, 19.96], [2.68, 8.94, 19.95], [4.88, 6.74, 20.0], [-0.99, 3.49, 20.52], [1.18, 1.27, 20.56], [2.13, 4.2, 20.49], [-2.11, 8.88, 20.52], [4.35, 2.07, 20.63], [5.26, 4.96, 20.63], [0.0, 6.51, 20.6], [0.94, 9.51, 20.49], [7.31, 2.73, 20.63], [-3.06, 5.83, 20.49], [3.12, 7.15, 20.52], [9.59, 0.39, 20.56], [6.15, 8.11, 20.56], [3.52, 9.18, 0.22], [7.62, 2.18, 0.18], [5.58, 5.51, 0.18], [-4.07, 8.22, 0.22], [0.56, 2.13, 0.22], [-1.73, 5.23, 0.85], [-0.24, 8.65, 0.85], [3.72, 2.08, 0.18], [1.98, 5.65, 0.85], [-3.85, 8.55, 2.62], [0.16, 2.14, 2.62], [-1.93, 5.43, 2.99], [0.04, 8.69, 2.99], [3.76, 2.14, 2.59], [1.9, 5.35, 2.99], [3.71, 8.81, 2.62], [7.54, 2.17, 2.59], [5.62, 5.43, 2.59], [0.0, -0.01, 4.15], [9.37, 3.26, 4.28], [7.43, 6.51, 4.24], [3.79, 0.01, 4.3], [1.91, 3.16, 4.24], [0.01, 6.5, 4.32], [7.58, 0.05, 4.23], [5.64, 3.23, 4.31], [3.78, 6.46, 4.3], [-1.88, 7.57, 5.79], [1.88, 1.04, 5.69], [0.03, 4.34, 5.78], [1.89, 7.58, 5.77], [5.64, 1.07, 5.75], [3.76, 4.33, 5.74], [5.62, 7.58, 5.69], [9.42, 1.1, 5.69], [7.52, 4.3, 5.76], [-3.77, 8.62, 7.28], [0.03, 2.16, 7.28], [-1.84, 5.42, 7.34], [0.01, 8.67, 7.34], [3.75, 2.13, 7.18], [1.87, 5.42, 7.34], [3.73, 8.68, 7.29], [7.56, 2.16, 7.19], [5.64, 5.41, 7.17], [0.02, 6.52, 8.86], [-1.99, 9.64, 8.82], [1.98, 3.27, 8.84], [3.75, 6.57, 8.84], [7.49, 0.03, 8.81], [5.52, 3.26, 8.9], [7.52, 6.35, 8.83], [-0.01, -0.03, 8.48], [-1.78, 3.26, 8.83], [-1.92, 7.51, 10.2], [0.07, -0.07, 10.66], [0.13, 4.28, 10.21], [1.85, 7.7, 10.19], [2.28, 1.1, 10.2], [3.78, 4.2, 10.14], [5.48, 7.18, 10.23], [9.32, 1.33, 10.26], [7.45, 4.38, 10.14], [-3.45, 7.6, 12.4], [-1.36, 5.28, 12.25], [-0.4, 8.29, 12.27], [0.78, 3.0, 12.42], [1.75, 5.96, 12.27], [2.69, 8.95, 12.4], [2.98, 0.82, 12.47], [3.9, 3.78, 12.45], [4.86, 6.77, 12.48], [0.0, 0.01, 12.83], [6.05, 1.49, 12.44], [6.96, 4.51, 12.44], [9.09, 2.18, 12.49], [-2.14, 8.83, 13.01], [0.0, 6.51, 12.91], [0.91, 9.51, 12.99], [2.15, 4.24, 13.02], [3.08, 7.2, 13.02], [9.51, 0.46, 13.19], [4.33, 2.03, 13.05], [5.23, 5.0, 13.07], [6.13, 8.01, 13.19], [1.28, 1.32, 13.18], [7.36, 2.73, 13.04], [-3.05, 5.81, 13.01], [-0.94, 3.51, 13.02], [-3.02, 5.78, 14.92], [-0.89, 3.52, 14.92], [0.0, 6.51, 14.84], [1.3, 1.3, 15.03], [2.16, 4.26, 14.92], [3.05, 7.24, 14.92], [-2.15, 8.79, 14.91], [4.34, 2.02, 14.96], [5.22, 5.01, 14.96], [6.11, 8.0, 15.03], [0.88, 9.5, 14.91], [7.37, 2.74, 14.95], [9.51, 0.48, 15.04], [-1.72, 7.03, 15.51], [0.42, 4.77, 15.52], [1.31, 7.75, 15.51], [2.61, 2.54, 15.59], [3.48, 5.5, 15.56], [4.34, 8.48, 15.58], [4.78, 0.26, 15.55], [5.64, 3.26, 15.56], [6.53, 6.24, 15.59], [-3.87, 9.29, 15.57], [7.78, 0.99, 15.59], [8.66, 4.01, 15.55], [-0.46, 1.77, 15.58], [8.68, 3.99, 17.45], [-0.46, 1.76, 17.45], [0.42, 4.77, 17.42], [-3.88, 9.29, 17.45], [2.59, 2.54, 17.47], [3.48, 5.52, 17.46], [-1.72, 7.02, 17.42], [4.76, 0.26, 17.45], [5.64, 3.26, 17.45], [6.55, 6.26, 17.47], [1.3, 7.75, 17.42], [7.79, 0.97, 17.47], [4.35, 8.48, 17.45], [-1.3, 5.27, 18.06], [0.83, 3.02, 18.05], [1.73, 6.0, 18.06], [3.03, 0.8, 18.09], [3.92, 3.78, 18.07], [4.82, 6.75, 18.09], [-0.42, 8.26, 18.06], [6.05, 1.5, 18.07], [6.96, 4.49, 18.07], [-3.44, 7.54, 18.05], [2.62, 8.97, 18.05], [9.08, 2.22, 18.09], [0.0, 0.0, 17.98], [5.52, 7.58, 3.38], [9.46, 1.18, 3.38], [7.45, 4.32, 3.45], [-1.9, 7.62, 3.48], [1.95, 0.97, 3.38], [-0.01, 4.3, 3.47], [1.93, 7.57, 3.46], [5.67, 1.12, 3.44], [3.8, 4.27, 3.45], [-3.78, 6.46, 6.57], [0.0, -0.02, 6.4], [-1.84, 3.25, 6.56], [0.01, 6.51, 6.58], [-1.89, 9.75, 6.6], [1.91, 3.23, 6.57], [3.77, 6.5, 6.6], [1.88, 9.76, 6.53], [5.61, 3.23, 6.66], [-1.75, 5.35, 9.8], [-3.92, 8.44, 9.73], [0.21, 2.06, 9.7], [1.94, 5.52, 9.76], [-0.09, 8.73, 9.78], [3.74, 8.84, 9.76], [7.49, 2.24, 9.4], [5.73, 1.16, 10.18]], "top_of_the_easiest_route_A": [[0.0, 0.0, 22.28], [-1.45, 3.33, 22.35], [-3.43, 6.1, 22.3], [-2.02, 9.36, 22.35], [2.08, 3.74, 22.3], [0.0, 6.51, 22.53], [1.36, 9.69, 22.3], [5.64, 3.26, 22.18], [3.49, 6.84, 22.35], [9.61, 1.35, 1.14], [7.44, 4.28, 1.16], [5.31, 7.64, 1.14], [2.0, 0.78, 1.14], [0.26, 4.25, 1.18], [-2.08, 7.42, 1.18], [5.62, 1.18, 1.16], [3.86, 4.31, 1.16], [1.83, 7.86, 1.18], [9.04, 2.17, 20.0], [0.0, 0.0, 19.83], [0.77, 2.98, 19.95], [-3.44, 7.62, 19.95], [3.0, 0.85, 20.0], [3.9, 3.78, 19.94], [-1.33, 5.28, 19.96], [-0.4, 8.28, 19.96], [6.06, 1.49, 19.94], [6.96, 4.5, 19.94], [1.74, 5.97, 19.96], [2.68, 8.94, 19.95], [4.88, 6.74, 20.0], [-0.99, 3.49, 20.52], [1.18, 1.27, 20.56], [2.13, 4.2, 20.49], [-2.11, 8.88, 20.52], [4.35, 2.07, 20.63], [5.26, 4.96, 20.63], [0.0, 6.51, 20.6], [0.94, 9.51, 20.49], [7.31, 2.73, 20.63], [-3.06, 5.83, 20.49], [3.12, 7.15, 20.52], [9.59, 0.39, 20.56], [6.15, 8.11, 20.56], [3.52, 9.18, 0.22], [7.62, 2.18, 0.18], [5.58, 5.51, 0.18], [-4.07, 8.22, 0.22], [0.56, 2.13, 0.22], [-1.73, 5.23, 0.85], [-0.24, 8.65, 0.85], [3.72, 2.08, 0.18], [1.98, 5.65, 0.85], [-3.92, 8.55, 2.61], [0.09, 2.13, 2.62], [-2.07, 5.4, 2.98], [-0.09, 8.68, 3.0], [3.69, 2.14, 2.59], [1.75, 5.37, 2.98], [3.64, 8.82, 2.62], [7.47, 2.17, 2.6], [5.55, 5.44, 2.59], [-0.1, -0.0, 4.21], [9.24, 3.25, 4.31], [7.31, 6.5, 4.26], [3.68, -0.03, 4.28], [1.8, 3.17, 4.23], [-0.12, 6.48, 4.3], [7.48, 0.04, 4.23], [5.5, 3.24, 4.29], [3.66, 6.49, 4.26], [-2.04, 7.51, 5.78], [1.72, 1.03, 5.7], [-0.14, 4.3, 5.77], [1.74, 7.59, 5.75], [5.52, 1.04, 5.75], [3.6, 4.36, 5.7], [5.45, 7.61, 5.69], [9.27, 1.09, 5.72], [7.37, 4.29, 5.78], [-3.96, 8.64, 7.16], [-0.14, 2.15, 7.32], [-2.02, 5.41, 7.33], [-0.14, 8.63, 7.33], [3.61, 1.98, 6.99], [1.72, 5.46, 7.28], [3.58, 8.7, 7.3], [7.38, 2.15, 7.26], [5.46, 5.41, 7.11], [-0.19, 6.5, 8.83], [-2.17, 9.62, 8.83], [1.43, 3.42, 8.77], [3.43, 6.67, 8.78], [7.29, -0.04, 8.83], [5.7, 3.38, 8.86], [7.29, 6.35, 8.85], [-0.38, 0.05, 8.76], [-1.94, 3.22, 8.89], [-2.44, 7.62, 10.22], [2.68, 1.74, 10.15], [-0.14, 4.39, 10.3], [1.57, 7.65, 10.22], [5.52, 1.08, 10.17], [3.91, 4.68, 10.32], [6.84, 9.67, 10.31], [9.26, 1.22, 10.3], [7.37, 4.3, 10.2], [-3.32, 7.56, 12.45], [-1.26, 5.25, 12.38], [-0.34, 8.32, 12.25], [0.83, 2.97, 12.38], [1.77, 5.96, 12.28], [2.76, 8.97, 12.3], [3.08, 0.89, 12.47], [3.97, 3.85, 12.51], [4.9, 6.77, 12.51], [0.17, 0.0, 12.49], [6.11, 1.51, 12.46], [7.02, 4.51, 12.5], [9.16, 2.18, 12.48], [-2.07, 8.87, 13.02], [0.04, 6.53, 12.94], [0.99, 9.52, 12.97], [2.17, 4.24, 13.01], [3.12, 7.21, 12.98], [9.67, 0.44, 13.08], [4.4, 2.08, 13.09], [5.3, 5.04, 13.13], [6.2, 8.01, 13.07], [1.36, 1.3, 13.13], [7.42, 2.74, 13.07], [-2.96, 5.78, 13.06], [-0.87, 3.49, 13.06], [-2.97, 5.77, 14.96], [-0.84, 3.5, 14.94], [0.04, 6.52, 14.86], [1.35, 1.29, 14.99], [2.19, 4.26, 14.93], [3.09, 7.24, 14.9], [-2.09, 8.81, 14.92], [4.38, 2.04, 14.98], [5.28, 5.03, 15.0], [6.16, 8.02, 14.97], [0.94, 9.51, 14.89], [7.42, 2.74, 14.97], [9.61, 0.47, 14.95], [-1.67, 7.04, 15.52], [0.46, 4.78, 15.53], [1.35, 7.76, 15.5], [2.64, 2.54, 15.58], [3.51, 5.51, 15.56], [4.4, 8.48, 15.54], [4.84, 0.28, 15.55], [5.69, 3.27, 15.58], [6.58, 6.27, 15.59], [-3.83, 9.29, 15.55], [7.86, 0.98, 15.55], [8.71, 4.0, 15.58], [-0.41, 1.76, 15.56], [8.7, 3.99, 17.47], [-0.43, 1.76, 17.44], [0.44, 4.77, 17.43], [-3.85, 9.29, 17.43], [2.61, 2.54, 17.46], [3.5, 5.52, 17.46], [-1.69, 7.03, 17.43], [4.79, 0.26, 17.45], [5.67, 3.26, 17.46], [6.58, 6.27, 17.47], [1.33, 7.75, 17.42], [7.83, 0.97, 17.45], [4.38, 8.48, 17.43], [-1.28, 5.28, 18.06], [0.85, 3.02, 18.05], [1.75, 6.0, 18.06], [3.05, 0.8, 18.08], [3.94, 3.78, 18.07], [4.84, 6.75, 18.08], [-0.39, 8.27, 18.06], [6.09, 1.5, 18.06], [6.98, 4.5, 18.07], [-3.41, 7.55, 18.05], [2.65, 8.97, 18.04], [9.1, 2.22, 18.08], [0.03, -0.0, 17.98], [5.44, 7.6, 3.4], [9.38, 1.18, 3.4], [7.33, 4.31, 3.49], [-2.01, 7.58, 3.49], [1.86, 0.97, 3.4], [-0.14, 4.28, 3.46], [1.81, 7.58, 3.44], [5.57, 1.12, 3.46], [3.67, 4.31, 3.41], [-3.96, 6.48, 6.6], [-0.15, -0.01, 6.56], [-2.0, 3.23, 6.61], [-0.14, 6.48, 6.55], [-2.05, 9.64, 6.6], [1.78, 3.25, 6.57], [3.62, 6.52, 6.59], [1.73, 9.75, 6.55], [5.41, 3.26, 6.63], [-2.02, 5.41, 9.67], [-2.1, 13.0, 8.71], [0.07, 2.14, 9.88], [1.78, 5.5, 9.73], [-0.38, 8.63, 9.82], [3.46, 8.73, 9.81], [7.37, 2.11, 9.5], [-0.44, -2.93, 10.21]]}, "notes_on_the_results": {"doubts": ["For P in place of Co, with one Co vacancy, at the interface: its lowest form has an atom on another element's site, and might come apart. Such forms weren't sought systematically, so other cells may have one that was missed. In r²SCAN, at the relaxations' settings, it lies 0.14 eV under the lowest relaxed form with none, from which its barriers would be that much lower. The relaxed hops of its routes don't pass that form, so its barriers assume equilibrium between the forms, and leaving it may take more.", "For P in place of Co, with one Co vacancy, at the interface: its route along [-101] passes a form with an atom on another element's site, and such routes weren't sought systematically.", "For P in place of Co, with one Co vacancy, at the interface: its route along [1-21] passes a form with an atom on another element's site, and such routes weren't sought systematically.", "For P in place of Co, with one Co vacancy, in the perfect crystal: its route in any direction passes a form with an atom on another element's site, and such routes weren't sought systematically.", "At the interface a lone Co vacancy's lowest route passes through antisites in r²SCAN. Those weren't sought systematically beside the guest, so the guest's barrier may be too high, and its values don't compare with that vacancy's."]}, "run_times": ["search for forms and paths on the learned potential PET-MAD, 2 runs (211 atoms): 55 to 22,619 s each on 16 vCPUs (AMD EPYC 9755).", "r²SCAN relaxations of forms, paths and saddles in the DFT code, 16 runs (211 atoms): 12 to 237 s each on one H100.", "force constants on the learned potential PET-MAD, from which DFT's optimiser starts, 13 runs (211 atoms): 133 to 807 s each on 8 vCPUs (AMD EPYC 9755).", "search for forms and paths on the learned potential PET-MAD, 15 runs (95 to 211 atoms): 2 to 2,353 s each on 8 vCPUs (AMD EPYC, AMD EPYC 9755, Intel Xeon).", "r²SCAN single point, with a search for lower electronic states, in the DFT code, 11 runs (95 to 324 atoms): 37 to 82 s each on one H100.", "PBEsol stresses of the perfect crystal, for its lattice, in the DFT code (3 atoms): 6 s on 16 vCPUs (AMD EPYC).", "PBEsol single point, with a search for lower electronic states, in the DFT code, 3 runs (211 atoms): 21 s each on one H100.", "RPBE stresses of the perfect crystal, for its lattice, in the DFT code (3 atoms): 6 s on 16 vCPUs (AMD EPYC).", "RPBE single point, with a search for lower electronic states, in the DFT code, 3 runs (211 atoms): 22 to 32 s each on one H100.", "r²SCAN single point, with a search for lower electronic states, in the DFT code (212 atoms): 608 s on 16 vCPUs (AMD EPYC).", "PBEsol single point, with a search for lower electronic states, in the DFT code (212 atoms): 225 s on 16 vCPUs (AMD EPYC).", "RPBE single point, with a search for lower electronic states, in the DFT code (212 atoms): 487 s on 16 vCPUs (Intel Xeon).", "r²SCAN relaxations of forms, paths and saddles in the DFT code, 9 runs (95 atoms): 88 to 646 s each on 8 vCPUs (AMD EPYC, AMD EPYC 9755, Intel Xeon, Intel Xeon 6975P-C).", "r²SCAN single point, with a search for lower electronic states, in the DFT code, 8 runs (95 to 96 atoms): 340 to 603 s each on 8 vCPUs (AMD EPYC, AMD EPYC 9755).", "r²SCAN single point, with a search for lower electronic states, in the DFT code, in which at least one calculation stopped for want of memory (95 atoms): 831 s on 8 vCPUs (AMD EPYC 9755).", "PBEsol single point, with a search for lower electronic states, in the DFT code, 4 runs (95 to 96 atoms): 137 to 270 s each on 8 vCPUs (AMD EPYC).", "RPBE single point, with a search for lower electronic states, in the DFT code, 4 runs (95 to 96 atoms): 137 to 295 s each on 8 vCPUs (AMD EPYC, Intel Xeon).", "r²SCAN relaxation (95 atoms): 93 s on 8 vCPUs (AMD EPYC 9755).", "r²SCAN relaxation (323 atoms): 12 s on one H100."]}